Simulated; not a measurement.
{"formula": "LaPu2N4", "space_group": "Cmc2_1", "property": "refractive index and optical absorption", "method": {"name": "r²SCAN by independent particles, moved to HSE06's gap, without excitons, local fields, phonons or spin–orbit coupling", "program": "dft", "known_error": "In our test on PbTe, whose gap spin–orbit coupling nearly closes, this method falsely made it a solar cell of 28% efficiency."}, "notes": ["Spin–orbit coupling, which is left out, splits a partly filled f shell, and may change the gap and this spectrum markedly.", "The onsets share the error of HSE06's gap. We have no test on such magnets, and in our tests on four magnetic dioxides of actinides HSE06 missed the measured gap by 0.3 eV on average.", "Coordinates of k are in the reciprocal axes of the conventional cell.", "The remaining notes are on the crystal's structure and ground state.", "A partly filled 5f shell has several states in r²SCAN, and a calculation can end in one that is up to 0.1 eV per atom above the lowest, with another gap and another ranking of the magnetic orders. An order of the 5f electrons can distort a crystal far more here than it really does: in our tests it strained a cubic one by 3.5%.", "r²SCAN puts the filled 5f levels of plutonium too high and the empty ones too low, so the real gap may be much wider than r²SCAN's.", "The ground state's two gaps alone don't show whether spin–orbit coupling has inverted the bands.", "r²SCAN can choose the wrong magnetic order, or give one to a crystal that really has none."], "caution": "Some of these results are doubtful; see the notes after them.", "values": {"refractive_index_at_long_wavelengths": 3.39, "electronic_permittivity": 11.5, "refractive_index_at_589_nm": 3.38, "refractive_index_at_589_nm_by_polarisation": {"along a": 3.51, "along b": 2.95, "along c": 3.66}, "birefringence_at_long_wavelengths": 0.303, "birefringence_at_589_nm": 0.704, "abbe_number": null, "onset_of_direct_absorption_at_1_per_μm_eV": 1.12, "onset_above_band_gap_eV": 0.18, "onset_of_direct_absorption_at_10_per_μm_eV": 1.47, "direct_absorption_at_589_nm_per_μm": 26, "efficiency_of_an_ideal_solar_cell_0.5_μm_thick_by_direct_absorption_percent": 26.3}, "structure": {"cell": {"a": 3.499, "b": 11.52, "c": 10.689}, "sites": [["La", "4a", 0, 0.1052, 0], ["Pu", "4a", 0, 0.3663, 0.1772], ["Pu", "4a", 0, 0.3667, 0.8141], ["N", "4a", 0, 0.0117, 0.2498], ["N", "4a", 0, 0.2681, 0.6367], ["N", "4a", 0, 0.2839, 0.3438], ["N", "4a", 0, 0.4498, 0.0082]], "relaxed_in": "r²SCAN", "starting_structure": "a calculated one from the Alexandria database"}, "ground_state": {"method": "r²SCAN", "program": "dft", "energy_above_hull_meV_per_atom": 0, "magnetic_order": "ferromagnetic"}, "notes_on_the_results": {"notes": ["Spin–orbit coupling takes much of r²SCAN's gap, so this spectrum, which lacks it, may be far from the real one.", "Every transition is moved up by 0.72 eV, which makes the least direct gap 1.08 eV, as in HSE06. The band gap in HSE06 is 0.95 eV, and without phonons nothing is absorbed between the two.", "The transition across r²SCAN's least direct gap, at a point near k = (0, 0.42, 0), is weak: its Kane energy 2|p|²/m is 0.01 eV, as a mean over polarisations (0.00 along a, 0.03 along b and 0.00 along c). No transition at that point up to 3.0 eV higher has a mean Kane energy of 1 eV.", "The polarisations' onsets lie close together: their spread, from where one reaches 1 per μm to where all do, is 0.07 eV.", "Up to 8 eV, the mean ε₂, smoothed by 0.1 eV, has peaks of 8.9 at 1.8 eV and 8.6 at 4.9 eV.", "Light of 589 nm lies above the direct gap, so the index there is the real part of a complex one, which we haven't tested and which can change fast with the wavelength. The mean index doesn't rise from 656 nm to 486, where it is 3.37 and 2.91, so it has no Abbe number.", "Sunlight (AM1.5G) offers 51.1 mA/cm² above the band gap of 0.95 eV, of which a film 500 nm thick on a mirror, with no reflection at its front, absorbs 43.6 by direct transitions. With only the radiative loss of a perfect absorber with that gap, a film's efficiency would be 26.3%. That is as uncertain as the absorption near the edge.", "The shift exceeds the gap that it corrects, so the strength of the absorption near the edge is uncertain. Where that absorption is strong, the index is uncertain too, even at long wavelengths. In a magnet one shift for all transitions is crude, and those within an ion's own shell, which colour many such crystals, are missing. With Pu, spin–orbit coupling could lower the edge by anything from almost nothing to about 1.2 eV, and no value from this spectrum is corrected for that. If p, d or f levels of Pu form a band edge, spin–orbit coupling mixes them, which can brighten a weak or forbidden transition, though not one that parity forbids. r²SCAN misplaces the f levels of La and Pu, so the transitions from or to them are unreliable.", "The remaining notes are on the crystal's structure and ground state.", "The crystal's relaxation began in space group Cmcm with 14 atoms in the primitive cell, and didn't keep that symmetry.", "The ground state's moments on plutonium are the spins alone, without the orbital moments that spin–orbit coupling brings. The real moments on plutonium, and their order, may be quite different, or they may vanish."]}, "run_times": {"this_property": ["HSE06 single point with band energies, 2 runs (14 atoms, 48 k-points, bands at 3 k-points, spin-polarised): 12 to 16 min each on 16 vCPUs (Intel Xeon).", "PBEsol+U single point, 2 runs (14 atoms, 12 k-points, spin-polarised): 38 to 54 s each on 4 vCPUs (Intel Xeon).", "PBEsol+U search for the lowest filling of the orbitals (14 atoms, 12 k-points, spin-polarised, light settings): 3.6 min on 4 vCPUs (Intel Xeon).", "r²SCAN single point with independent-particle optics, 2 runs (14 atoms, 192 k-points, spin-polarised): 3.6 min (1 k-point for the optics, 89 empty bands) and 16 min (118 empty bands, k·p interpolation between the k-points) on 16 vCPUs (Intel Xeon).", "Together these used 13 vCPU-hours."]}}